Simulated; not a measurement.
{"series": "RuCp2* + O* → Ru(Cp)* + cyclo[CH(O)CHCHCHCH]* (Cp is cyclopentadienyl, C5H5), on the clean faces of conductors", "what_changes": "the face", "about": "These values are gathered from the members' own records, and the series may have further members that aren't given here. A pair of members is compared in the methods that have both. The methods disagree on it if two put it in opposite orders, each by more than any stated margin, and it's otherwise too close to tell if one is within that margin. Signs are counted likewise. A percentage is null where the mean size is within the margin. Agreement between methods doesn't show that they're right.", "quantities": [{"quantity": "the reaction's energy, in eV", "methods_and_checks": ["Plane-wave PAW DFT. rev-vdW-DF2 made the structures and vibrations, from starts that learned potentials proposed, and r²SCAN+rVV10, optB88-vdW and RPBE are single points on those structures. optB88-vdW is close kin to rev-vdW-DF2, so their agreement shows little, and RPBE has no dispersion, so it binds large fragments too weakly. A star marks what is adsorbed. Each fragment is alone in its cell on a clean face, where a film that grows is crowded and rough. Energies are electronic, with no zero-point energy unless they say so. Against 9 binding energies of H, O and small molecules on Ru, Rh and Ir, derived from measurements, the mean absolute error was 0.33 eV (29% of the mean size) in rev-vdW-DF2, 0.49 (43%) in r²SCAN+rVV10, 0.33 (29%) in optB88-vdW and 0.29 (25%) in RPBE. In rev-vdW-DF2, all of them were too strong. RPBE's error is mostly that of NH₃ and two alkanes, which it binds too weakly or not at all. In rev-vdW-DF2, 7 differences between them of over 0.2 eV (0.61 on average) were 25% off, and 100% had the right sign. So rev-vdW-DF2 missed our pass mark (0.2 eV and 25%, with differences under 50% off and 85% right in sign). Trends between faces are barely tested. No measured case had a halogen, a precursor or a large ligand, or was on Mo or a compound. In all 26 whole reactions that were checked against tabulated enthalpies (of metal halides, carbonyls and RuO₄), all four methods put the way from the gaseous precursor to the film too far uphill, by a mean 1.6 to 1.9 eV a molecule (47% to 57% of the mean size). Their spread doesn't show this error, and how it's shared among the steps is unknown."], "members": [{"member": "Ru(0001)", "note": "RuCp2* is taken as it lands from the gas, with no full bond from its Ru to the slab. A form with one may be much lower, and may be the one in which it lands on another face.", "rev-vdW-DF2": -0.83, "r²SCAN+rVV10": -0.81, "optB88-vdW": -0.84, "RPBE": -0.46}, {"member": "Ru(10-11)", "note": "RuCp2* is taken as it lands from the gas, with no full bond from its Ru to the slab. A form with one may be much lower, and may be the one in which it lands on another face.", "rev-vdW-DF2": -1.79, "r²SCAN+rVV10": -1.87, "optB88-vdW": -1.83, "RPBE": -1.19}, {"member": "Ru(10-15)", "note": "Ru(Cp)* has a ring that lies on the slab, and holds its Ru by only one carbon, so it's well on the way to splitting.", "rev-vdW-DF2": -0.33, "r²SCAN+rVV10": -0.34, "optB88-vdW": -0.36, "RPBE": -0.73}], "agreement": {"margin": 0.05, "all methods but RPBE": {"on_each_member's_sign": {"agree": 3, "disagree": 0}, "on_each_pair's_order": {"agree": 3, "disagree": 0}}, "all methods": {"on_each_member's_sign": {"agree": 3, "disagree": 0}, "on_each_pair's_order": {"agree": 2, "disagree": 1}}, "r²SCAN+rVV10 against rev-vdW-DF2": {"on_each_member's_sign": {"agree": 3, "disagree": 0}, "on_each_pair's_order": {"agree": 3, "disagree": 0}, "mean_difference": -0.0233, "mean_absolute_difference_as_percent_of_the_mean_size": 3.7, "mean_absolute_difference_in_changes_between_members_as_percent_of_their_mean_size": 6.8}, "optB88-vdW against rev-vdW-DF2": {"on_each_member's_sign": {"agree": 3, "disagree": 0}, "on_each_pair's_order": {"agree": 3, "disagree": 0}, "mean_difference": -0.0267, "mean_absolute_difference_as_percent_of_the_mean_size": 2.7}, "RPBE against rev-vdW-DF2": {"on_each_member's_sign": {"agree": 3, "disagree": 0}, "on_each_pair's_order": {"agree": 2, "disagree": 1}, "mean_difference": 0.19, "mean_absolute_difference_as_percent_of_the_mean_size": 46.4, "mean_absolute_difference_in_changes_between_members_as_percent_of_their_mean_size": 68.5}}}, {"quantity": "the barrier, as the rise from the reactants to the highest of them, the top and the products, in eV", "methods_and_checks": ["Plane-wave PAW DFT. rev-vdW-DF2 made the structures and vibrations, from starts that learned potentials proposed, and r²SCAN+rVV10, optB88-vdW and RPBE are single points on those structures. optB88-vdW is close kin to rev-vdW-DF2, so their agreement shows little, and RPBE has no dispersion, so it binds large fragments too weakly. A star marks what is adsorbed. Each fragment is alone in its cell on a clean face, where a film that grows is crowded and rough. Energies are electronic, with no zero-point energy unless they say so. Against 15 barriers of small molecules on Ru, Rh, Ir and NiAl, derived from measurements (three are those of functionals that match molecular beams, one of them RPBE), the mean absolute error was 0.41 eV (46% of the mean size) in rev-vdW-DF2, 0.50 (55%) in r²SCAN+rVV10, 0.35 (39%) in optB88-vdW and 0.16 (18%) in RPBE. On average rev-vdW-DF2 put the 7 from the gas 0.56 eV (77%) too low, the 5 splittings on the surface 0.29 eV (31%) too low and the 3 recombinations 0.28 eV (22%) too high. In rev-vdW-DF2, 29 differences between them of over 0.2 eV (0.87 on average) were 58% off, and 86% had the right sign. So rev-vdW-DF2 missed our pass mark (0.2 eV and 25%, with differences under 50% off and 85% right in sign). RPBE met it. Trends between faces are barely tested. No measured case had a halogen, a precursor or a large ligand, or was on Mo or a silicide. In all 26 whole reactions that were checked against tabulated enthalpies (of metal halides, carbonyls and RuO₄), all four methods put the way from the gaseous precursor to the film too far uphill, by a mean 1.6 to 1.9 eV a molecule (47% to 57% of the mean size). Their spread doesn't show this error, and how it's shared among the steps is unknown."], "members": [{"member": "Ru(0001)", "note": "On the lowest proposed path DFT couldn't converge this step's saddle, so the barrier is only an estimate, which may be too high or too low. RuCp2* is taken as it lands from the gas, with no full bond from its Ru to the slab. A form with one may be much lower, and may be the one in which it lands on another face. ", "rev-vdW-DF2": 1.29, "r²SCAN+rVV10": 1.38, "optB88-vdW": 1.29, "RPBE": 1.43}, {"member": "Ru(10-11)", "note": "On the lowest proposed path DFT couldn't converge this step's saddle, so the barrier is only an estimate, which may be too high or too low. RuCp2* is taken as it lands from the gas, with no full bond from its Ru to the slab. A form with one may be much lower, and may be the one in which it lands on another face. ", "r²SCAN+rVV10": 1.24, "optB88-vdW": 1.34, "RPBE": 1.6}, {"member": "Ru(10-15)", "note": "On the lowest proposed path DFT couldn't converge this step's saddle, so the barrier is only an estimate, which may be too high or too low. Ru(Cp)* has a ring that lies on the slab, and holds its Ru by only one carbon, so it's well on the way to splitting.", "r²SCAN+rVV10": 2.15, "optB88-vdW": 2.08, "RPBE": 1.93}]}]}